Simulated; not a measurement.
{"formula": "Fe2P2O7", "space_group": "P2_1/c", "property": "orbital make-up of the electronic states", "method": {"name": "r²SCAN+U (U = 2.5 eV on Fe), with Löwdin's projections of the states", "program": "our DFT code", "known_error": "In our tests on eleven compounds of Cr to Ni, VASP's U, which acts on other orbitals than our DFT code's, gave the d states 1 to 9 points more of the valence edge, in one made the lowest empty state another band's, and moved the d states' centre up by up to 0.4 eV and the anion's p down by up to 0.6 in the five where those were compared, while another choice of orbitals often changes a share by 10 to 60% of itself."}, "notes": ["Our DFT code projects the states on free atoms' orbitals, made orthogonal by Löwdin's method, and our own script averages over energy, so counts and shares are approximate.", "A shell's centre is the mean energy of the middle 80% of its filled states, over all its element's atoms, and its marks are the means around their 10% and 90% points. Its count includes its share of the bonds, so a formally empty shell has one too.", "What a shell has below the lowest energy that is counted, as in the 2s bands of N, O and F, is left out, so its count can be short.", "Energies are from the valence-band top, and states are counted down to −12 eV. A shell may have gaps between its marks, so its centre is a mean and needn't be a level. Weight in a distant band can pull a mark far out, and the centre too.", "The U lowers the filled states of the shell that it acts on and raises the empty ones, so these figures depend on its size.", "The shares of the highest filled and the lowest empty state are means over any states that are degenerate with them. Those within 0.3 eV can differ, since a flatter band nearby can outweigh that state.", "The rest of the states lies in shells that aren't named, such as most elements' outer s, or in no orbital, as between the atoms. At the lowest empty state it is so large that the named shells are a poor description. Most metals' empty p shells aren't projected on, so their neighbours' counts and shares take in part of that weight.", "The remaining notes are on the crystal's structure and ground state.", "In our tests on oxides, the gap in r²SCAN with a U missed measured ones by 0.5 eV on average, and was about as often too wide as too narrow.", "r²SCAN+U can choose the wrong magnetic order, or give one to a crystal that really has none."], "caution": "The crystal's structure or ground state is in some doubt; see the notes after the results.", "structure": {"cell": {"a": 7.116, "b": 8.516, "c": 9.009, "beta": 114.23}, "sites": [["Fe", "4e", 0.2052, 0.0578, 0.3257], ["Fe", "4e", 0.2653, 0.0696, 0.8898], ["P", "4e", 0.029, 0.7246, 0.9683], ["P", "4e", 0.4402, 0.7339, 0.2599], ["O", "4e", 0.0196, 0.0927, 0.6568], ["O", "4e", 0.0506, 0.6164, 0.3994], ["O", "4e", 0.1241, 0.2303, 0.4525], ["O", "4e", 0.2446, 0.6714, 0.1045], ["O", "4e", 0.3884, 0.2427, 0.2989], ["O", "4e", 0.3887, 0.6106, 0.8133], ["O", "4e", 0.4795, 0.6033, 0.3853]], "relaxed_in": "r²SCAN+U (U = 2.5 eV on Fe)", "starting_structure": "a measured one from the Crystallography Open Database"}, "values": {"filled_shells": {"Fe 3d": {"electrons_per_atom": 6.2, "centre_eV": -3.34, "lower_mark_eV": -6.3, "upper_mark_eV": -0.4}, "P 3p": {"electrons_per_atom": 1.0, "centre_eV": -6.96, "lower_mark_eV": -8.7, "upper_mark_eV": -3.8}, "O 2p": {"electrons_per_atom": 4.9, "centre_eV": -4.79, "lower_mark_eV": -8.1, "upper_mark_eV": -2.3}}, "shares_within_0.3_eV_of_the_valence_band_top_percent": {"Fe 3d": 91, "O 2p": 7, "the rest": 1}, "shares_within_0.3_eV_of_the_conduction_band_bottom_percent": {"Fe 3d": 92, "O 2p": 3, "P 3p": 1, "the rest": 5}, "shares_of_the_highest_filled_state_percent": {"Fe 3d": 89, "O 2p": 10, "the rest": 1}, "shares_of_the_lowest_empty_state_percent": {"Fe 3d": 57, "O 2p": 3, "P 3p": 1, "the rest": 40}}, "ground_state": {"method": "r²SCAN+U", "program": "our DFT code", "energy_above_hull_meV_per_atom": 0, "magnetic_order": "antiferromagnetic"}, "notes_on_the_results": {"notes": ["The remaining notes are on the crystal's structure and ground state.", "The crystal's relaxation moved far from the starting structure.", "The electrons with a U may settle in several states, and this is the lowest that a search found in this cell."]}, "run_times": {"this_property": ["Our DFT code, r²SCAN+U single point with density of states (88 atoms, 3×3×3 k-mesh, 245-point k-mesh for the density of states, spin-polarised): 12 min on 16 vCPUs (AMD EPYC)."]}}